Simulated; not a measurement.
{"formula": "C10H6Br4Cl2CuN2", "space_group": "C2/c", "property": "Bader charges", "method": {"name": "r²SCAN+rVV10, with Bader's analysis of the density", "program": "our DFT code", "known_error": "In our tests on over 100 crystals, our DFT code's and VASP's mean charges of an element differed by 0.01 e in the median, and by about 0.3 e at most, in perchlorates, where our DFT code's match a calculation with all the electrons."}, "notes": ["Sites are numbered by element in the order of the structure's list, and are given only where an element's atoms differ by 0.05 e or more.", "A Bader charge is not an oxidation state: in a salt it's usually smaller, and in an alloy it also counts how the atoms share the space.", "Our own script averages the atoms' charges, and gives any maximum of the density on a bond between two like atoms of a non-metal or metalloid to those atoms.", "The remaining notes are on the crystal's structure and ground state.", "r²SCAN binds monovalent Cu in halides too weakly against divalent Cu and the metal, by 0.3 to 0.5 eV for each Cu atom in our tests against measurement. So it makes the real CuCl, CuBr and CuI unstable, and halides with less Cu too stable.", "Without a U, the gap in r²SCAN+rVV10 of a compound with moments on an open d shell can be several times too narrow.", "r²SCAN+rVV10 can choose the wrong magnetic order, or give one to a crystal that really has none."], "values": {"mean_charges_e": {"Cu": 1.03, "C": 0.21, "N": -1.31, "H": 0.13, "Br": -0.01, "Cl": -0.62}, "charges_of_unlike_sites_e": {"C1": 0.02, "C2": 0.5, "C3": 0.04, "C4": -0.09, "C5": 0.56}, "mean_basin_volumes_Å3": {"Cu": 12.3, "C": 10.1, "N": 12.3, "H": 5.7, "Br": 34.7, "Cl": 31.1}}, "structure": {"cell": {"a": 8.038, "b": 12.817, "c": 14.549, "beta": 91.77}, "sites": [["Cu", "4e", 0, 0.2101, 0.25], ["C", "8f", 0.0005, 0.2505, 0.5755], ["C", "8f", 0.0566, 0.3164, 0.0753], ["C", "8f", 0.0652, 0.3283, 0.9808], ["C", "8f", 0.0746, 0.1654, 0.5344], ["C", "8f", 0.0826, 0.1599, 0.4398], ["N", "8f", 0.0158, 0.2347, 0.3855], ["H", "8f", 0.0067, 0.257, 0.8507], ["H", "8f", 0.1241, 0.3961, 0.9519], ["H", "8f", 0.1422, 0.0959, 0.4052], ["Br", "8f", 0.1481, 0.4202, 0.1532], ["Br", "8f", 0.1595, 0.0553, 0.6081], ["Cl", "8f", 0.2407, 0.354, 0.7583]], "relaxed_in": "r²SCAN+rVV10", "starting_structure": "a measured one from the Crystallography Open Database"}, "ground_state": {"method": "r²SCAN+rVV10", "program": "our DFT code", "energy_above_hull_meV_per_atom": 271, "magnetic_order": "antiferromagnetic"}, "notes_on_the_results": {"notes": ["The remaining notes are on the crystal's structure and ground state.", "The spins lie 7.6 Å or more apart and hardly couple, so they would be paramagnetic at all but the lowest temperatures."]}, "run_times": {"this_property": ["Our DFT code, r²SCAN+rVV10 single point with Bader charges (100 atoms, 48 k-points, spin-polarised): 8.5 min on 16 vCPUs (Intel Xeon)."]}}